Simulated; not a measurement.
{"formula": "Mg3Si2O5(OH)4", "space_group": "P31m", "property": "dielectric response", "method": {"name": "r²SCAN perturbation theory for the field, and r²SCAN+rVV10 finite displacements for the vibrations, at 0 K", "program": "dft"}, "notes": ["Harmonic stretches of bonds to H lie several per cent above the real ones.", "Any group that turns in the real crystal, and would add to the static permittivity, is held here in one orientation.", "The indices and the reflectance, at normal incidence, hold well below the gap and above the vibrations, and the polarisability is by Clausius and Mossotti's relation. A single permittivity is a mean over directions, and the single index and the reflectance follow from the mean electronic permittivity. The principal indices are listed lowest first, and the birefringence is their spread.", "Tensors have x along a and y in the plane of a and b, and a Born tensor is that of the atom at its site's listed position, with a row for each direction of the field. An element's sites are numbered in the structure's order.", "The listed frequencies are harmonic, at Γ and transverse, with each degenerate set given once. Stability away from Γ wasn't calculated.", "The static permittivity is for a cell that keeps its shape, so it leaves out any part from a piezoelectric strain.", "The remaining notes are on the crystal's structure and ground state.", "The gap in r²SCAN+rVV10 is typically 20 to 30% too narrow, by our tests."], "values": {"static_permittivity": 5.31, "electronic_permittivity": 2.45, "ionic_permittivity": 2.86, "refractive_index": 1.57, "principal_refractive_indices": [1.561, 1.567, 1.567], "birefringence": 0.006, "reflectance_below_the_gap": 0.049, "electronic_polarisability_Å3_per_formula_unit": 13.7, "static_permittivity_tensor": [[5.95, 0, 0], [0, 5.95, 0], [0, 0, 4.03]], "electronic_permittivity_tensor": [[2.46, 0, 0], [0, 2.46, 0], [0, 0, 2.44]], "born_charges_e": [{"site": "Mg", "mean": 1.97, "tensor": [[2.0, 0, 0.02], [0, 2.04, 0], [0.06, 0, 1.88]]}, {"site": "H1", "mean": 0.33, "tensor": [[0.46, 0, 0], [0, 0.46, 0], [0, 0, 0.08]]}, {"site": "H2", "mean": 0.45, "tensor": [[0.37, 0, 0.09], [0, 0.37, 0], [0.12, 0, 0.6]]}, {"site": "Si", "mean": 3.19, "tensor": [[3.43, -0.01, 0], [0.01, 3.43, 0], [0, 0, 2.72]]}, {"site": "O1", "mean": -1.32, "tensor": [[-1.49, 0, 0], [0, -1.49, 0], [0, 0, -1.0]]}, {"site": "O2", "mean": -1.66, "tensor": [[-1.54, 0, 0], [0, -1.54, 0], [0, 0, -1.89]]}, {"site": "O3", "mean": -1.75, "tensor": [[-1.08, 0, -0.06], [0, -2.78, 0], [-0.09, 0, -1.4]]}, {"site": "O4", "mean": -1.36, "tensor": [[-1.37, 0, -0.05], [0, -1.39, 0], [-0.03, 0, -1.33]]}], "infrared_active_frequencies_cm-1": [111, 131, 209, 237, 283, 307, 321, 353, 372, 392, 421, 434, 445, 469, 491, 504, 542, 612, 628, 690, 712, 720, 780, 949, 1057, 3797, 3815, 3850], "permittivity_that_each_adds": [0.01, 0.01, 0.0, 0.11, 0.01, 0.15, 0.04, 0.0, 0.08, 0.08, 0.04, 1.32, 0.08, 0.01, 0.0, 0.0, 0.23, 0.26, 0.04, 0.0, 0.0, 0.0, 0.0, 0.28, 0.08, 0.0, 0.01, 0.0], "other_optical_frequencies_cm-1": [336, 386, 480, 768, 976, 1058], "highest_polar_longitudinal_frequency_cm-1": 3851}, "measured": ["Measured on Mg3Si2O5(OH)4 (chrysotile): refractive index 1.55 (at 589 nm, single listed index).", "Measured on Mg3Si2O5(OH)4 (antigorite): refractive index 1.55 (at 589 nm, single value).", "Measured on Mg3Si2O5(OH)4 (antigorite): refractive index 1.56 (at 589 nm).", "Measured: size of the birefringence 0.008 (lizardite, at 589 nm).", "Measured on Mg3Si2O5(OH)4 (serpentine): static permittivity 10.", "Measured on Mg3Si2O5(OH)4 (serpentine): static permittivity 11.48 (natural mineral)."], "structure": {"cell": {"a": 5.302, "c": 7.216}, "sites": [["Mg", "3c", 0.3316, 0, 0], ["H", "1a", 0, 0, 0.2891], ["H", "3c", 0.6527, 0, 0.7329], ["Si", "2b", "1/3", "2/3", 0.3837], ["O", "1a", 0, 0, 0.1562], ["O", "2b", "1/3", "2/3", 0.1629], ["O", "3c", 0.5076, 0, 0.4675], ["O", "3c", 0.6656, 0, 0.8657]], "relaxed_in": "r²SCAN+rVV10", "starting_structure": "a measured one from the Crystallography Open Database"}, "ground_state": {"method": "r²SCAN+rVV10", "program": "dft", "energy_above_hull_meV_per_atom": 0, "magnetic_order": "none"}, "notes_on_the_results": {"notes": ["Of the 2.86 that the ions add to the mean permittivity, 1.32 comes from the vibration at 434 cm⁻¹ (kinetic energy 55% O and 37% Mg), 0.28 from that at 949 cm⁻¹ (75% O and 25% Si) and 0.26 from that at 612 cm⁻¹ (88% H). The lowest vibration that adds 0.1 or more is at 237 cm⁻¹ (64% O, 17% Mg and 16% Si), and adds 0.11. The polar vibrations' mean frequency, weighted by what each adds and taken over inverse squares, is 437 cm⁻¹. That leaves out those under 237 cm⁻¹, which together add only 0.02.", "The lowest optical vibration's kinetic energy is 100% O, and the highest one's 94% H."], "on_the_method": {"known_error": "In our tests against measurements, in r²SCAN, electronic permittivities of main-group and closed-shell compounds were typically 4% too high (65 crystals), and static ones under 20 were 4% off (85, mostly measured at room temperature), but no tested crystal was molecular or hydrogen-bonded."}}, "run_times": {"this_property": ["r²SCAN+rVV10 finite-difference Γ-point phonons with their ground state (18 atoms, 81 k-points): 65 s on 16 vCPUs (AMD EPYC).", "r²SCAN DFPT permittivity and Born charges with their ground state (18 atoms, 81 k-points, further k-points of its own for the field's response): 10 s on 16 vCPUs (AMD EPYC).", "Together these used 20 vCPU-minutes."]}}